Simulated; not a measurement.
{"formula": "Sc20O19", "space_group": "I4/m", "property": "band gap", "method": {"name": "HSE06, without phonons or spin–orbit coupling", "program": "dft", "known_error": "In our tests HSE06 closed several narrow gaps, of up to 0.3 eV, and an optical one of 0.75 eV. A zero can also be false where the real crystal has a lower symmetry."}, "notes": ["The calculation keeps the crystal's symmetry, so it could miss a gap that needs orbitals or charges to order, or atoms to pair."], "values": {"band_gap_eV": 0.0}, "structure": {"cell": {"a": 9.954, "c": 8.896}, "sites": [["Sc", "4c", 0, 0.5, 0], ["Sc", "4e", 0, 0, 0.253], ["Sc", "8h", 0.1017, 0.1978, 0], ["Sc", "8h", 0.3025, 0.6003, 0], ["Sc", "16i", 0.0985, 0.7056, 0.2526], ["O", "2a", 0, 0, 0], ["O", "4d", 0, 0.5, 0.25], ["O", "8h", 0.098, 0.6993, 0], ["O", "8h", 0.1943, 0.3988, 0], ["O", "16i", 0.1019, 0.2057, 0.2462]], "relaxed_in": "r²SCAN", "starting_structure": "a calculated one from the Materials Project"}, "ground_state": {"method": "r²SCAN", "program": "dft", "energy_above_hull_meV_per_atom": 86, "band_gap_eV": 0.0, "magnetic_order": "none"}, "run_times": {"this_property": ["HSE06 single point with band energies (39 atoms, 32 k-points, bands at 9 k-points): 63 s on 16 vCPUs (AMD EPYC)."]}}